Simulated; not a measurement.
{"formula": "Cd2Ga3CrO8", "space_group": "R-3m", "property": "effective masses", "method": {"name": "r²SCAN+U without spin–orbit coupling or phonons, as the bare bands' conductivity masses, averaged over each edge's carriers at 300 K", "program": "The DFT code and BoltzTraP2 26.3.1"}, "notes": ["A carrier's mass is the harmonic mean over directions.", "The distance to the next band is the least at one k-point, among the states within 0.1 eV of the edge.", "The moments are held in their order, which a real crystal may have lost at 300 K. Another order, even of nearly the same energy, can halve or double a heavy mass.", "Values are capped at 50 mₑ. A heavier mass is only rough, and the interpolation's noise can make it far too light.", "These masses can depend strongly on the U, and with the same U two codes differed by a quarter in one of our tests. Real carriers in such a crystal may hop as small polarons, which are left out.", "The remaining notes are on the crystal's structure and ground state.", "In our tests on oxides, the gap in r²SCAN with a U missed measured ones by 0.5 eV on average, and was about as often too wide as too narrow.", "r²SCAN+U can choose the wrong magnetic order, or give one to a crystal that really has none."], "caution": "Some of these results are doubtful; see the notes after them.", "structure": {"cell": {"a": 6.079, "c": 14.996}, "sites": [["Cd", "6c", 0, 0, 0.3744], ["Ga", "9d", 0.5, 0, 0.5], ["Cr", "3a", 0, 0, 0], ["O", "6c", 0, 0, 0.232], ["O", "18h", 0.1425, 0.8575, 0.0899]], "relaxed_in": "r²SCAN+U (U = 1 eV on Cr)", "starting_structure": "a calculated one, made by putting other elements into a structure from the Materials Project or the Crystallography Open Database and relaxing it with the learned potential PET-OMat"}, "values": {"electron_mass_mₑ": 0.28, "electron_masses_by_direction_mₑ": {"in the ab plane": 0.29, "along c": 0.28}, "electron_density_of_states_mass_mₑ": 0.28, "effective_density_of_conduction_states_at_300_K_per_cm3": 3.7e+18, "distance_to_the_next_conduction_band_of_its_spin_eV": 1.9, "hole_mass_mₑ": 22, "hole_masses_by_direction_mₑ": {"in the ab plane": 15, "along c": "over 50"}, "hole_density_of_states_mass_mₑ": 21, "effective_density_of_valence_states_at_300_K_per_cm3": 2.5e+21, "distance_to_the_next_valence_band_of_its_spin_eV": 0.03}, "ground_state": {"method": "r²SCAN+U", "program": "dft", "energy_above_hull_meV_per_atom": 0, "magnetic_order": "antiferromagnetic"}, "notes_on_the_results": {"notes": ["Holes: 15.0 mₑ in the ab plane and 460 along c, with a harmonic mean of 22.1. Their density-of-states mass, with all bands and valleys, is 21.3 mₑ. At the edge's own wavevector, the next band of its spin lies 0.21 eV lower. Among the states within 0.1 eV of the edge, that vertical distance falls to about 0.03 eV.", "The magnetic cell is twice as large as the crystal's primitive cell. That folds the bands, so the next band can be the same one, brought from another wavevector."], "on_the_method": {"known_error": "We have no test on magnets or on bands as narrow as its holes', whose masses depend strongly on the functional and the U, and whose real carriers often hop as small polarons."}}, "run_times": {"this_property": ["r²SCAN+U single point with band energies, 7 runs (28 atoms, 108 k-points, spin-polarised): from 18 s (bands at 22 k-points) to 2.4 min (bands at 320 k-points) on 16 vCPUs (Intel Xeon), summing to 5.8 min.", "BoltzTraP2, band interpolation and Boltzmann transport (28 atoms, 8 bands, 192 irreducible k-points): 11 s on 4 vCPUs (Intel Xeon).", "Together these used 94 vCPU-minutes."]}}